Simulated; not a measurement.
{"formula": "TlLaSiSe4", "space_group": "P2_1", "property": "electric field gradients and quadrupole couplings", "method": {"name": "r²SCAN+rVV10", "program": "dft", "known_error": "In our tests on 74 crystals, 83 quadrupole couplings of various elements lay typically 10% from the measured ones, and within 25% four times in five, though small ones can be far off."}, "notes": ["The gradients are for atoms at rest. Vzz is the tensor's principal value of largest size. A coupling is the size of eQVzz/h, for the isotope's tabulated quadrupole moment Q (Stone, IAEA, INDC(NDS)-0833, 2021). A site's number counts its element's sites in the structure's order.", "Spin–orbit coupling is left out, which can move the gradients at and beside Tl. In our tests it moved some heavy elements' by next to nothing, and Bi's in Bi₂Se₃ by over half.", "We haven't compared a gradient at Tl with measurement, so the known error doesn't cover it.", "The remaining notes are on the crystal's structure and ground state.", "The gap in r²SCAN+rVV10 is typically 20 to 30% too narrow, by our tests.", "With spin–orbit coupling a gap in r²SCAN+rVV10 is usually too narrow, so it needn't be nearer the real one than the gap without."], "structure": {"cell": {"a": 6.806, "b": 6.936, "c": 8.85, "beta": 108.07}, "sites": [["Tl", "2a", 0.2375, 0, 0.4323], ["La", "2a", 0.2657, 1.0009, 0.9453], ["Si", "2a", 0.2891, 0.4754, 0.1917], ["Se", "2a", 0.0949, 0.4728, 0.3554], ["Se", "2a", 0.1007, 0.4438, 0.9297], ["Se", "2a", 0.4759, 0.7315, 0.7591], ["Se", "2a", 0.4908, 0.7431, 0.2294]], "relaxed_in": "r²SCAN+rVV10", "starting_structure": "a guess, made by putting other elements into another crystal's structure, and relaxing or resizing it with learned potentials"}, "values": {"sites": {"Tl": {"Vzz_1e21_V_per_m2": 6.38, "asymmetry": 0.4}, "La": {"Vzz_1e21_V_per_m2": -6.77, "asymmetry": 0.73, "Vzz_axis": "at 34° to its shortest bond (to Se)", "isotope": "139La", "quadrupole_coupling_size_MHz": 33.7, "highest_NQR_line_MHz": 6.81}, "Si": {"Vzz_1e21_V_per_m2": -0.97, "asymmetry": 0.51}, "Se1": {"Vzz_1e21_V_per_m2": 26.3, "asymmetry": 0.14}, "Se2": {"Vzz_1e21_V_per_m2": 23.4, "asymmetry": 0.17}, "Se3": {"Vzz_1e21_V_per_m2": 20.3, "asymmetry": 0.12}, "Se4": {"Vzz_1e21_V_per_m2": 20.6, "asymmetry": 0.05}}}, "ground_state": {"method": "r²SCAN+rVV10", "program": "dft", "energy_above_hull_meV_per_atom": 0, "magnetic_order": "none"}, "run_times": {"this_property": ["r²SCAN+rVV10 single point with electric field gradients (14 atoms, 96 k-points): 14 s on 16 vCPUs (AMD EPYC)."]}}